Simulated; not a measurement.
{"formula": "CuGeO3", "space_group": "P2_1/c", "property": "surface energy and band edges", "of": {"face": "(1 1 -1)", "termination": "half a plane of O, with half a plane of Cu at 0.39 Å, O at 0.47 Å, Ge at 0.57 Å, half a plane of O at 0.77 Å and O at 1.08 Å beneath it as cut"}, "method": {"name": "r²SCAN on a slab", "program": "dft"}, "notes": ["The cut isn't flat, but goes round some atoms.", "The slab is bare and stoichiometric. A learned potential (PET-OMat) chose its cut and starting positions, from which r²SCAN relaxed it, with its middle held.", "The remaining notes are on the crystal's structure and ground state.", "A real form can lie above another if it is made at high pressure or temperature. DFT can also misrank two forms, as r²SCAN puts rutile above anatase, and hcp Co above bcc.", "r²SCAN can choose the wrong magnetic order, or give one to a crystal that really has none."], "caution": "Some of these results are doubtful; see the notes after them.", "structure": {"cell": {"a": 4.854, "b": 6.745, "c": 6.254, "beta": 93.64}, "sites": [["Cu", "2a", 0, 0, 0], ["Cu", "2c", 0, 0, 0.5], ["Ge", "4e", 0.4966, 0.2026, 0.2534], ["O", "4e", 0.1517, 0.1133, 0.2541], ["O", "4e", 0.3286, 0.697, 0.5004], ["O", "4e", 0.3421, 0.0449, 0.6837]], "relaxed_in": "r²SCAN", "starting_structure": "a calculated one from the Materials Project", "slab": {"atoms": 200, "thickness_A": 17.0, "surface_cell": {"a": 9.2, "b": 13.08, "gamma": 85.1}}}, "values": {"surface_energy_J_per_m2": null, "ionisation_energy_eV": null, "electron_affinity_eV": null}, "ground_state": {"method": "r²SCAN", "program": "dft", "energy_above_hull_meV_per_atom": 80, "magnetic_order": "antiferromagnetic", "kind_of_order_is_decided_in_this_method": false}, "notes_on_the_results": {"notes": ["The slab, or the cell that it's set against, may not have kept the crystal's state of spins and orbitals, since the slab has under a quarter of that cell's gap. So its figures are unreliable, and none is given as a value.", "The cut breaks 8.3 Cu–O (1.91 to 2.08 Å) and 6.7 Ge–O (1.85 to 1.90 Å) bonds per nm², besides 8.3 Cu–O (2.59 to 2.68 Å) contacts, for the two new faces together.", "The remaining notes are on the crystal's structure and ground state.", "Another structure of this formula, a measured one (COD 1539510) in space group Pmma, lies 44 meV per atom below the crystal.", "The magnetic order is undecided, since the lowest states are too close to rank with confidence.", "Without a U, the gap in r²SCAN of a compound with moments on an open d shell can be several times too narrow."], "on_the_method": {"known_error": "None applies, since it gives no value."}}, "run_times": {"this_property": ["The learned potential PET-OMat, first guess at the structure, which DFT may not use (40 atoms): 16 s on 4 vCPUs (AMD EPYC).", "The learned potential PET-OMat, screening and relaxations of candidate slabs, 5 runs: from 9 s (at most 96 atoms) to 17 min (at most 196 atoms, 8 faces) on 16 vCPUs (AMD EPYC), summing to 34 min.", "r²SCAN relaxation in a fixed cell, 6 runs (spin-polarised, cell with vacuum): from 68 s (80 atoms, 6 k-points, 6 steps) to 11 min (120 atoms, 12 k-points, 5 steps) on 16 vCPUs (AMD EPYC), summing to 25 min.", "r²SCAN relaxation in a fixed cell (200 atoms, 12 k-points, spin-polarised, cell with vacuum, 5 steps): 13 min on 32 vCPUs (AMD EPYC).", "r²SCAN single point, 10 runs (spin-polarised): from 14 s (40 atoms, 30 k-points) to 16 min (120 atoms, 30 k-points, cell with vacuum) on 16 vCPUs (AMD EPYC), summing to 30 min.", "r²SCAN single point (200 atoms, 30 k-points, spin-polarised, cell with vacuum): 24 min on 32 vCPUs (Intel Xeon).", "r²SCAN single point with band energies, 3 runs (spin-polarised): from 17 s (40 atoms, 24 k-points, bands at 1 k-point) to 6.8 min (120 atoms, 25 k-points, bands at 16 k-points, cell with vacuum) on 16 vCPUs (AMD EPYC), summing to 11 min.", "r²SCAN single point with band energies (200 atoms, 30 k-points, bands at 14 k-points, spin-polarised, cell with vacuum): 29 min on 32 vCPUs (Intel Xeon).", "HSE06 single point with band energies (40 atoms, 24 k-points, bands at 2 k-points, spin-polarised): 77 s on 32 vCPUs (AMD EPYC).", "HSE06 single point, 2 runs (80 atoms, spin-polarised, cell with vacuum): 5.2 min (4 k-points) and 11 min (9 k-points) on 16 vCPUs (AMD EPYC).", "Together these used 67 vCPU-hours.", "These runs were for 3 cuts of its faces together."]}}